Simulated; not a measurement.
{"formula": "YVIr2Sb2", "space_group": "Pmn2_1", "property": "effective masses", "method": {"name": "r²SCAN without spin–orbit coupling or phonons, as the bare bands' conductivity masses, averaged over each edge's carriers at 300 K", "program": "The DFT code and BoltzTraP2 26.3.1"}, "notes": ["A carrier's mass is the harmonic mean over directions.", "The distance to the next band is the least at one k-point, among the states within 0.1 eV of the edge.", "Spin–orbit coupling on its heavy atoms can change the masses markedly.", "Coordinates of k are in the reciprocal axes of the conventional cell."], "caution": "Some of these results are doubtful; see the notes after them.", "values": {"electron_mass_mₑ": 1.4, "electron_masses_by_direction_mₑ": {"along a": 0.89, "along c": 1.1, "along b": 8.8}, "electron_density_of_states_mass_mₑ": 2.7, "effective_density_of_conduction_states_at_300_K_per_cm3": 1.1e+20, "conduction_bottom_at": "near k = (0.44, 0, 0)", "distance_to_the_next_conduction_band_eV": 0.0, "hole_mass_mₑ": 1.1, "hole_masses_by_direction_mₑ": {"along a": 0.57, "along c": 0.99, "along b": 17}, "hole_density_of_states_mass_mₑ": 1.8, "effective_density_of_valence_states_at_300_K_per_cm3": 6.2e+19, "valence_top_at": "Γ", "distance_to_the_next_valence_band_eV": 0.0}, "structure": {"cell": {"a": 4.457, "b": 8.904, "c": 6.285}, "sites": [["Y", "2a", 0, 0.1241, 0], ["V", "2a", 0, 0.6162, 0.0231], ["Ir", "2a", 0, 0.3937, 0.2794], ["Ir", "2a", 0, 0.8394, 0.2274], ["Sb", "2a", 0, 0.1326, 0.4945], ["Sb", "2a", 0, 0.6234, 0.534]], "relaxed_in": "r²SCAN", "starting_structure": "a calculated one from the Open Quantum Materials Database"}, "ground_state": {"method": "r²SCAN", "program": "dft", "energy_above_hull_meV_per_atom": 56, "magnetic_order": "none"}, "notes_on_the_results": {"notes": ["The gap of these bands, 0.52 eV, is well under HSE06's with spin–orbit coupling, 1.01, so their edges may be other states than the real ones, or have other shapes.", "The remaining notes are on the crystal's structure and ground state.", "Without spin–orbit coupling, a narrow gap in r²SCAN of a compound of Sb, Te, Hg or Tl can be too wide as well as too narrow."], "on_the_method": {"known_error": "These bands' gap is far from HSE06's, which our tests don't cover, and a light band's mass can then be off by a factor of two or more."}}, "run_times": {"this_property": ["r²SCAN single point with band energies, 2 runs (12 atoms, 96 k-points): 19 s (bands at 1 k-point) and 35 s (bands at 48 k-points) on 4 vCPUs (Intel Xeon).", "r²SCAN single point with band energies, 5 runs (12 atoms, 96 k-points): from 19 s (bands at 244 k-points) to 49 s (bands at 237 k-points) on 16 vCPUs, summing to 2.3 min.", "BoltzTraP2, band interpolation and Boltzmann transport (12 atoms, 6 bands, 739 irreducible k-points): 18 s on 4 vCPUs (AMD EPYC).", "Together these used 42 vCPU-minutes."]}}